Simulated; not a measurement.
{"formula": "CuI2Cl", "space_group": "P2_1/m", "property": "one free layer's structure and bands, and the energy to peel it off the crystal", "method": {"name": "r²SCAN+rVV10", "program": "dft", "known_error": "In our tests its exfoliation energies lay within the wide scatter of measurements for three crystals and 35% under the one measurement for a fourth, and of gapless layers only graphene has been compared, whose work function it put 0.3 eV too low."}, "notes": ["The layer's values leave out spin–orbit coupling.", "The shortest contact between the crystal's layers is I–Cl.", "The layer was relaxed with about 14 Å of vacuum between its images, keeping its symmetry, and wasn't tested for distortions or unstable vibrations. Its cell is converged to about 0.3% by its stress, with any steps made between relaxations in fixed cells.", "The space group and the ground state are the bulk crystal's, as are the sizes of the errors in the later notes, though their warnings about the method hold for the layer too.", "The remaining notes are on the crystal's structure and ground state.", "r²SCAN binds monovalent Cu in halides too weakly against divalent Cu and the metal, by 0.3 to 0.5 eV for each Cu atom in our tests against measurement. So it makes the real CuCl, CuBr and CuI unstable, and halides with less Cu too stable."], "caution": "Some of these results are doubtful; see the notes after them.", "values": {"exfoliation_energy_meV_per_Å2": null, "exfoliation_energy_without_relaxing_the_layer_meV_per_Å2": 34.1, "layer_band_gap_eV": null, "layer_spacing_in_the_crystal_Å": 4.9, "shortest_contact_between_layers_Å": 3.14}, "structure": {"free_layer": {"layer_group_in_its_standard_setting": "p2_1/m11", "cell": {"a": 3.806, "b": 12.291, "gamma": 90.0}, "columns": ["element", "x", "y", "height_Å"], "atoms": [["Cu", 0.9972, 0.25, -1.776], ["Cu", 0.0028, 0.75, 1.776], ["I", 0.003, 0.6202, -0.228], ["I", 0.003, 0.8798, -0.228], ["I", 0.997, 0.1202, 0.228], ["I", 0.997, 0.3798, 0.228], ["Cl", 0.4971, 0.25, -2.964], ["Cl", 0.5029, 0.75, 2.964]], "relaxed_in": "r²SCAN+rVV10"}, "bulk_crystal": {"cell": {"a": 3.99, "b": 12.019, "c": 5.002, "beta": 101.77}, "sites": [["Cu", "2e", 0.0881, 0.25, 0.3723], ["I", "4f", 0.1696, 0.0798, 0.6817], ["Cl", "2e", 0.5349, 0.25, 0.1238]], "relaxed_in": "r²SCAN+rVV10", "starting_structure": "a calculated one from the Alexandria database"}}, "ground_state": {"method": "r²SCAN+rVV10", "program": "dft", "energy_above_hull_meV_per_atom": 68, "magnetic_order": "none"}, "notes_on_the_results": {"notes": ["As the free layer relaxes it breaks or forms bonds (I–I goes from 4.09 to 3.19 Å), so it's no longer the crystal's layer. So the relaxed layer's figures are unreliable, and none is given as a value. Its structure is given as its runs left it.", "The layer changes its shape when it's freed, with atoms moving by up to 1.2 Å.", "The remaining notes are on the crystal's structure and ground state.", "The crystal's relaxation moved far from the starting structure.", "At its size, the gap in r²SCAN+rVV10 is typically 20 to 40% too narrow, by our tests, and can be under half the real one."]}, "run_times": {"this_property": ["r²SCAN+rVV10 single point, 11 runs (8 atoms): from 31 s (192 k-points) to 2.2 min (24 k-points, spin-polarised, cell with vacuum) on 4 vCPUs (Intel Xeon), summing to 11 min.", "r²SCAN+rVV10 single point, 8 runs (8 atoms): from 8 s to 23 s (both of those: 192 k-points) on 16 vCPUs, summing to 2.2 min.", "r²SCAN+rVV10 relaxation in a fixed cell, 7 runs (8 atoms, 24 k-points, cell with vacuum): from 10 s (5 steps) to 35 s (14 steps) on 16 vCPUs (Intel Xeon), summing to 2.2 min.", "r²SCAN+rVV10 single point with band energies (8 atoms, 75 k-points, bands at 118 k-points, cell with vacuum): 26 s on 16 vCPUs (Intel Xeon).", "Together these used 2.0 vCPU-hours."]}}